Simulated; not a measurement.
{"formula": "PdGeTeO6", "space_group": "P-31c", "property": "refractive index and optical absorption", "method": {"name": "r²SCAN by independent particles, moved to HSE06's gap, without excitons, local fields, phonons or spin–orbit coupling", "program": "dft", "known_error": "We have no test on magnets, and in our tests on 54 other crystals with direct gaps over 1.2 eV, it missed the refractive index measured below the gap by 3% on average."}, "notes": ["In a magnet one shift for all transitions is crude, and those within an ion's own shell, which colour many such crystals, are missing. If p, d or f levels of Te form a band edge, spin–orbit coupling mixes them, which can brighten a weak or forbidden transition, though not one that parity forbids.", "Spin–orbit coupling, which is left out, may change the gap and this spectrum.", "The onsets share the error of HSE06's gap. In our one test on a magnet of a 4d or 5d metal HSE06's gap was about 2 eV wider than the measured one, and in 44 magnetic insulators of 3d metals it missed by 0.7 eV on average.", "Coordinates of k are in the reciprocal axes of the conventional cell.", "The remaining notes are on the crystal's structure and ground state.", "r²SCAN can choose the wrong magnetic order, or give one to a crystal that really has none."], "caution": "The crystal's structure or ground state is in some doubt; see the notes after the results.", "structure": {"cell": {"a": 5.045, "c": 9.335}, "sites": [["Pd", "2b", 0, 0, 0], ["Ge", "2c", "1/3", "2/3", 0.25], ["Te", "2d", "2/3", "1/3", 0.25], ["O", "12i", 0.0051, 0.3689, 0.1381]], "relaxed_in": "r²SCAN", "starting_structure": "a calculated one from the Alexandria database"}, "values": {"refractive_index_at_long_wavelengths": 2.11, "electronic_permittivity": 4.47, "refractive_index_at_589_nm": 2.21, "refractive_index_at_589_nm_by_polarisation": {"across c": 2.2, "along c": 2.24}, "birefringence_at_long_wavelengths": 0.014, "birefringence_at_589_nm": 0.044, "abbe_number": 13, "onset_of_direct_absorption_at_1_per_μm_eV": 3.45, "onset_above_band_gap_eV": 0.07, "onset_of_direct_absorption_at_10_per_μm_eV": 3.5, "direct_absorption_at_589_nm_per_μm": 0, "efficiency_of_an_ideal_solar_cell_0.5_μm_thick_by_direct_absorption_percent": 1.4}, "ground_state": {"method": "r²SCAN", "program": "dft", "energy_above_hull_meV_per_atom": 30, "magnetic_order": "antiferromagnetic"}, "notes_on_the_results": {"notes": ["Every transition is moved up by 1.50 eV, which makes the least direct gap 3.45 eV, as in HSE06. The band gap in HSE06 is 3.38 eV, and without phonons nothing is absorbed between the two.", "The transition across r²SCAN's least direct gap, at a point near k = (0.17, 0.12, 0.4), is weak: its Kane energy 2|p|²/m is 0.06 eV, as a mean over polarisations (0.09 across c and 0.00 along c). No transition at that point up to 3.0 eV higher has a mean Kane energy of 1 eV. But absorption is strong just above that gap, so the transition across the least direct gap doesn't describe the edge.", "Up to 10 eV, the mean ε₂, smoothed, has peaks of 7.9 at 3.7 eV and 4.6 at 5.9 eV.", "The remaining notes are on the crystal's structure and ground state.", "Without a U, the gap in r²SCAN of a compound with moments on an open d shell can be several times too narrow."]}, "run_times": {"this_property": ["HSE06 single point with band energies (18 atoms, 48 k-points, bands at 5 k-points, spin-polarised): 59 s on 16 vCPUs (AMD EPYC).", "r²SCAN single point with independent-particle optics, 2 runs (18 atoms, 256 k-points, spin-polarised): 26 s (1 k-point for the optics, 35 empty bands) and 7.3 min (58 empty bands) on 16 vCPUs (AMD EPYC).", "Together these used 2.3 vCPU-hours."]}}